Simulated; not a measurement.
{"property": "core-level binding energies and their shifts (XPS)", "surface": "bare Si(100), with buckled dimers (p(2×2))", "species": "SiH3(NiPr2) ((diisopropylamino)silane), adsorbed whole. 1 of its H is bonded to 1 Si of the surface.", "structure_from": "r²SCAN+rVV10 in our DFT code relaxed it, after a search with a learned potential. It's the lowest structure found in which the adsorbate stays whole, but the search also met a lower product of a reaction. In that functional it lies at -1.16 eV from the clean slab and the free adsorbate.", "series": ["Core levels after adsorption of the monoaminosilanes on bare Si(100), with buckled dimers (p(2×2)), changing the amino group", "Core levels after adsorption of SiH3(NiPr2) on the bare (100) faces of group IV, changing the crystal", "Core levels after adsorption of SiH3(NiPr2) on Si(100), changing how the surface is ended"], "slab": "The slab was cut from the bulk crystal, with 7 atomic layers and an H-capped back. The lowest 2 layers and their H are held. Here its cell has 57 Si, 33 H, 6 C and N in all, on 1.18 nm², which makes 0.85 of the added species per nm². The p(2×2) buckling stands in for the real face's closely related c(4×2).", "definition": "A binding energy is the energy that takes one electron out of that atom's core shell, with the other electrons relaxed and the nuclei held, as in the main line of an X-ray photoelectron spectrum (XPS). It counts from the clean face's vacuum level, with the substrate's own lines held where they are on the clean face, as spectra are aligned in practice. A measured spectrum counts from the sample's Fermi level, and so lies several eV lower, so it's the distances between the lines here, the substrate's included, that compare with one. A shift is this line less the other, so that a positive one is a higher binding energy. Its initial-state part is the change in the depth of the shell's Kohn–Sham level without a hole, and its final-state part is the rest, which is negative where the hole is better screened. Satellites, multiplets and vibrations are left out.", "method": "Plane-wave PAW DFT in VASP 6.6.1, in r²SCAN, HSE06 and PBEsol, all on that one structure, with a cutoff of 450 eV, real-space projectors, Gaussian smearing of 0.05 eV, a shifted 2×2 mesh, and the Coulomb kernel cut off across the vacuum. The PAW files are Si_GW, H, C and N_GW. Each energy is the difference of two self-consistent total energies, with and without the hole (ΔSCF). The hole is spherical and has no spin, and the rest of the core is frozen. The runs have no spin. The electron leaves the slab. Our own classical correction turns the thin slab, with a hole in every cell, into a thick solid with one hole. It treats the hole as a charge in a layered dielectric (after Komsa and Pasquarello, Phys. Rev. Lett. 110, 095505, 2013), whose permittivity is the slab's own answer to a field in r²SCAN. With a hole the bands' fillings are held, with few or no empty bands, so VASP's warnings of too few bands and of their order are expected. The energy is minimised until a step gains under 3 meV, or for at most 16 steps (twice, if those still gain over 30), in PBEsol from the ground state's orbitals, and then in each other functional from the last one's. That aims at the state which grows out of the ground state, though where the hole pulls an empty level down, electrons can drift into it. HSE06 took one point of that mesh, plus r²SCAN's change from there to the whole mesh. Charges are Bader's, from critic2, and count the hole's own. They're only a rough guide to a shift, since a hole makes its atom's basin swell, and the border between two atoms of one element moves easily. So a species' gain of Bader electrons overstates what the hole draws from the slab, most of all where its atom is bonded to the surface. A bond here is a distance within about 0.4 Å of the sum of two covalent radii.", "scale": "The calculation gives only differences, so each functional is made to match one measured line of each element, which no shift depends on: Si 2p3/2 at 107.1 eV in SiH4 gas (our estimate from the 107.3 eV that Ozaki et al., 2016 give for Si 2p, which we take for the doublet's centre); N 1s at 405.52 eV in NH3 gas (as given by Jana and Herbert, 2023); C 1s at 290.84 eV in CH4 gas (as given by Wang and Chong, 2025).", "known_errors": "Our lab check was on bare and ended faces of Si, Ge, diamond and SiC, small organic molecules on Si and Ge, and bare III–V faces. r²SCAN missed 31 measured shifts between two lines of one element in one sample by 0.12 eV on average, or 25% of their mean size (HSE06 by 0.12 eV and PBEsol by 0.14 eV), and by 0.6 at most, and had the right sign in 24 of the 25 of 0.2 eV or more. It missed 6 distances between lines of unlike elements by 0.17 eV on average, or 0.06% (HSE06 by 0.16 eV and PBEsol by 0.24 eV), and by 0.3 at most. In a change of those from one species or surface to another it missed by 0.23 eV, or 25% of the changes' mean size. That met our own marks. It had no case like this one, with such a species on this sort of substrate, so these values' errors may be larger. On the molecules by which we chose the PAW files, r²SCAN's shifts differed on average from those of all-electron PySCF, whose whole core relaxes, by 0.18 eV for Si (7%; 6 molecules; 0.11 eV in the final-state part alone), 0.04 eV for N (1%; 8 molecules; 0.02 eV in the final-state part alone) and 0.05 eV for C (1%; 10 molecules; 0.03 eV in the final-state part alone). In tests on a few insulators and semiconductors, a line moved by 0.03 eV on average and 0.16 at most with the holes twice as far apart, at the same coverage (21 holes, in PBEsol); by 0.03 eV on average and 0.10 at most with a thicker slab (9 holes, in PBEsol); by 0.01 eV on average and 0.08 at most with a finer k-mesh (15 holes, in PBEsol); by 0.03 eV on average and 0.13 at most with a cutoff of 600 eV and exact projectors (9 holes, in r²SCAN). No shift of a surface species from a free molecule was checked against measurements, and such a one also has the error of the face's vacuum level. The lines are for this coverage, and include the field of the species in the other cells. In three PBEsol tests outside metals, a quarter of the coverage moved a line by 0.14 to 0.37 eV, or 14 to 27% of the species' change to the vacuum level. A line also depends on its structure: bonds 0.02 Å shorter moved one molecule's Hf 4f by 0.22 eV.", "substrate": {"about": "Its own lines are of a hole on one atom near the clean slab's middle, which is only 4 Å under its outermost atoms, moved by their initial-state shifts to the mean of that element's atoms there.", "binding_energy_eV": {"Si 2p3/2": {"r²SCAN": 104.24, "HSE06": 104.29, "PBEsol": 104.34}}, "standard_deviation_of_those_atoms'_levels_in_r²SCAN_eV": {"Si": 0.17}, "electronic_permittivity_in_the_slab's_middle_in_r²SCAN": 12.3, "change_of_the_vacuum_level_from_the_clean_face's_in_r²SCAN_eV": -1.1}, "lines": [{"line": "Si 2p3/2", "atom": "Si1", "which_is": "Si in SiH3(NiPr2), bonded to 3 H and N", "atoms_like_it_with_itself": 1, "bond_lengths_ang": {"H": [1.47, 1.47, 1.61], "N": [1.69]}, "height_over_the_clean_face's_outermost_heavy_atom_ang": 2.4, "binding_energy_eV": {"r²SCAN": 106.41, "HSE06": 106.51, "PBEsol": 106.25}, "shifts": [{"from": "the substrate's own line", "eV": {"r²SCAN": 2.17, "HSE06": 2.22, "PBEsol": 1.91}, "initial-state_part_in_r²SCAN_eV": 1.09, "final-state_part_in_r²SCAN_eV": 1.08}, {"from": "free SiH3(NiPr2)'s Si bonded to 3 H and N", "eV": {"r²SCAN": 0.0, "HSE06": 0.07, "PBEsol": -0.14}, "initial-state_part_in_r²SCAN_eV": 2.13, "final-state_part_in_r²SCAN_eV": -2.13}], "in_r²SCAN": {"bader_charge_without_and_with_the_hole_e": [2.7, 1.9], "species'_gain_of_bader_electrons_with_the_hole": 0.31, "correction_for_the_hole's_images_already_included_eV": 2.89}}, {"line": "N 1s", "atom": "N2", "which_is": "N in SiH3(NiPr2), bonded to 2 C and Si", "atoms_like_it_with_itself": 1, "bond_lengths_ang": {"C": [1.48, 1.48], "Si": [1.69]}, "height_over_the_clean_face's_outermost_heavy_atom_ang": 3.2, "binding_energy_eV": {"r²SCAN": 403.73, "HSE06": 403.75, "PBEsol": 403.8}, "shifts": [{"from": "free SiH3(NiPr2)'s N bonded to 2 C and Si", "eV": {"r²SCAN": 0.1, "HSE06": 0.09, "PBEsol": 0.0}, "initial-state_part_in_r²SCAN_eV": 1.82, "final-state_part_in_r²SCAN_eV": -1.72}], "in_r²SCAN": {"bader_charge_without_and_with_the_hole_e": [-1.54, -1.34], "species'_gain_of_bader_electrons_with_the_hole": 0.22, "correction_for_the_hole's_images_already_included_eV": 3.1}}, {"line": "C 1s", "atom": "C3", "which_is": "C in SiH3(NiPr2), bonded to H, N and 2 C", "atoms_like_it_with_itself": 2, "bond_lengths_ang": {"H": [1.1], "N": [1.48], "C": [1.52, 1.53]}, "height_over_the_clean_face's_outermost_heavy_atom_ang": 3.2, "binding_energy_eV": {"r²SCAN": 291.16, "HSE06": 291.18, "PBEsol": 291.14}, "shifts": [{"from": "free SiH3(NiPr2)'s C bonded to H, N and 2 C", "eV": {"r²SCAN": -0.2, "HSE06": -0.22, "PBEsol": -0.28}, "initial-state_part_in_r²SCAN_eV": 1.24, "final-state_part_in_r²SCAN_eV": -1.44}], "in_r²SCAN": {"bader_charge_without_and_with_the_hole_e": [0.36, -0.74], "species'_gain_of_bader_electrons_with_the_hole": 0.17, "correction_for_the_hole's_images_already_included_eV": 3.14}}, {"line": "C 1s", "atom": "C4", "which_is": "C in SiH3(NiPr2), bonded to 3 H and C", "atoms_like_it_with_itself": 4, "bond_lengths_ang": {"H": [1.09, 1.09, 1.09], "C": [1.53]}, "height_over_the_clean_face's_outermost_heavy_atom_ang": 2.7, "binding_energy_eV": {"r²SCAN": 289.92, "HSE06": 289.91, "PBEsol": 289.86}, "shifts": [{"from": "free SiH3(NiPr2)'s C bonded to 3 H and C", "eV": {"r²SCAN": -0.38, "HSE06": -0.41, "PBEsol": -0.47}, "initial-state_part_in_r²SCAN_eV": 1.11, "final-state_part_in_r²SCAN_eV": -1.49}], "in_r²SCAN": {"bader_charge_without_and_with_the_hole_e": [-0.04, -1.15], "species'_gain_of_bader_electrons_with_the_hole": 0.15, "range_of_the_like_atoms'_initial-state_shifts_from_this_one_eV": [-0.1, 0.08], "correction_for_the_hole's_images_already_included_eV": 3.1}}, {"line": "Si 2p3/2", "atom": "Si5", "which_is": "surface Si bonded to H and 3 Si", "atoms_like_it_with_itself": 1, "bond_lengths_ang": {"H": [1.67], "Si": [2.36, 2.36, 2.4]}, "height_over_the_clean_face's_outermost_heavy_atom_ang": -0.5, "binding_energy_eV": {"r²SCAN": 104.83, "HSE06": 104.97, "PBEsol": 104.85}, "shifts": [{"from": "the substrate's own line", "eV": {"r²SCAN": 0.58, "HSE06": 0.67, "PBEsol": 0.51}, "initial-state_part_in_r²SCAN_eV": 0.55, "final-state_part_in_r²SCAN_eV": 0.03}], "in_r²SCAN": {"bader_charge_without_and_with_the_hole_e": [0.01, -0.83], "correction_for_the_hole's_images_already_included_eV": 2.59}}], "agreement_of_the_functionals": {"shifts_whose_sign_they_agree_on": 4, "shifts_whose_sign_they_disagree_on": 0, "other_shifts_within_0.1_eV_of_zero_in_one_or_more": 2, "their_mean_span": "0.16 eV, or 28% of the shifts' mean size"}, "clean_face's_top_atoms'_binding_energies_in_r²SCAN_eV": ["Si bonded to 3 Si, 0.0 Å deep: 103.74", "Si bonded to 4 Si, 1.5 Å deep: 104.27", "Si bonded to 3 Si, 0.7 Å deep: 104.46"], "structure": {"about": "In Å, with z along the outward normal. The atoms with lines are numbered, and the rest of the species and the slab's nearest atoms follow.", "cell_ang": [[10.872, 0.0, 0.0], [0.0, 10.872, 0.0], [0.0, 0.0, 26.0]], "atoms": ["Si1 0.00 0.00 0.00", "N2 -1.31 0.71 0.78", "C3 -2.63 0.03 0.73", "C4 -0.55 3.02 0.24", "Si5 0.53 0.03 -2.98", "H -0.18 -1.45 -0.13", "H 1.32 0.46 0.46", "H 0.00 0.58 -1.50", "C -3.55 0.62 -0.33", "C -3.29 -0.02 2.10", "C -1.30 2.12 1.23", "C -0.70 2.24 2.63", "H -3.83 1.66 -0.11", "H -3.06 0.61 -1.31", "H -4.46 0.03 -0.40", "H -2.41 -1.00 0.43", "H -3.56 0.98 2.45", "H -2.64 -0.48 2.84", "H -4.22 -0.60 2.04", "H -2.34 2.46 1.26", "H 0.34 1.93 2.63", "H -1.24 1.61 3.34", "H -0.75 3.27 2.98", "H -0.99 2.95 -0.76", "H -0.63 4.07 0.56", "H 0.51 2.78 0.19", "Si -1.44 -0.84 -3.92", "Si 1.40 2.01 -3.92", "Si 2.19 -1.61 -2.41", "Si 7.57 3.87 -2.48", "Si 6.68 2.18 -3.91", "Si -2.38 -2.49 -2.47", "Si 2.61 0.68 -5.44", "Si -0.12 -2.05 -5.44", "Si 1.26 -3.24 -3.90", "Si 3.81 -0.69 -3.90", "Si 4.62 1.37 -3.18"]}, "run_times": ["the ground state of a slab in VASP, in PBEsol and then r²SCAN, with its answer to a field (97 atoms): 523 s on 16 vCPUs (AMD EPYC).", "the ground state of a slab in VASP, in PBEsol and then r²SCAN and then HSE06 (97 atoms): 488 s on 16 vCPUs (AMD EPYC).", "a core hole of a slab in VASP, in PBEsol and then r²SCAN, 5 runs (97 atoms): 223 to 370 s each on 16 vCPUs (AMD EPYC, Intel Xeon).", "a core hole of a slab in VASP, in PBEsol and then r²SCAN and then HSE06, 5 runs (97 atoms): 386 to 512 s each on 16 vCPUs (AMD EPYC, Intel Xeon)."]}